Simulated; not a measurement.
{"formula": "C18H18N2O", "space_group": "P-1", "property": "spin–orbit splittings at the band edges", "method": {"name": "r²SCAN with spin–orbit coupling", "program": "dft", "known_error": "In our tests on 11 semiconductors with no atom heavier than tellurium, r²SCAN's split-off energies were typically 5% under the measured ones (in Carrier and Wei, arXiv:cond-mat/0403409), while its gaps are usually too narrow, and its spin splittings have had only one test against measurement (Sakano et al., arXiv:1205.3005)."}, "notes": ["The bands, and so the gap, were made self-consistent with spin–orbit coupling, with no atom moved.", "The crystal has an inversion, which with time reversal keeps every level twofold, so no band's spins are split.", "Coordinates of k are in the reciprocal axes of the conventional cell.", "The remaining notes are on the crystal's structure and ground state.", "In a crystal of molecules, the gap in r²SCAN+rVV10 was typically 35 to 45% narrower than by G₀W₀ in our tests."], "values": {"r²SCAN_gap_without_the_coupling_eV": 2.71, "r²SCAN_gap_with_the_coupling_eV": 2.71, "valence_top_at": "zone-boundary point k = (0, 0.5, −0.5)", "conduction_bottom_at": "zone-boundary point k = (0, 0.5, 0)", "valence_spin_splitting_meV": 0, "valence_spin_splitting_coefficient_α_eV_Å": 0, "conduction_spin_splitting_meV": 0, "conduction_spin_splitting_coefficient_α_eV_Å": 0}, "structure": {"cell": {"a": 7.601, "b": 9.343, "c": 10.348, "alpha": 108.51, "beta": 91.97, "gamma": 91.7}, "sites": [["C", "2i", 0.0121, 0.1784, 0.1574], ["C", "2i", 0.0311, 0.0859, 0.239], ["C", "2i", 0.1525, 0.2734, 0.146], ["C", "2i", 0.1711, 0.7511, 0.199], ["C", "2i", 0.1813, 0.3122, 0.6084], ["C", "2i", 0.184, 0.4503, 0.7118], ["C", "2i", 0.1923, 0.0902, 0.3083], ["C", "2i", 0.2145, 0.8403, 0.343], ["C", "2i", 0.267, 0.0397, 0.5286], ["C", "2i", 0.2726, 0.1914, 0.6268], ["C", "2i", 0.2699, 0.7958, 0.4516], ["C", "2i", 0.2771, 0.4715, 0.8351], ["C", "2i", 0.2848, 0.9106, 0.9049], ["C", "2i", 0.3118, 0.2743, 0.2155], ["C", "2i", 0.3003, 0.6401, 0.454], ["C", "2i", 0.3339, 0.1821, 0.2968], ["C", "2i", 0.3672, 0.2144, 0.7513], ["C", "2i", 0.3693, 0.3524, 0.8539], ["H", "2i", 0.0775, 0.984, 0.7466], ["H", "2i", 0.0316, 0.7533, 0.1702], ["H", "2i", 0.1041, 0.2975, 0.5149], ["H", "2i", 0.1099, 0.5417, 0.6973], ["H", "2i", 0.1333, 0.344, 0.0818], ["H", "2i", 0.2458, 0.7928, 0.1291], ["H", "2i", 0.2061, 0.5572, 0.3863], ["H", "2i", 0.2551, 0.0293, 0.9519], ["H", "2i", 0.2028, 0.6338, 0.1828], ["H", "2i", 0.2748, 0.5792, 0.9153], ["H", "2i", 0.3194, 0.8908, 0.7992], ["H", "2i", 0.2884, 0.6347, 0.5571], ["H", "2i", 0.3937, 0.8822, 0.9624], ["H", "2i", 0.4206, 0.348, 0.2067], ["H", "2i", 0.4327, 0.605, 0.4222], ["H", "2i", 0.4579, 0.1792, 0.3505], ["H", "2i", 0.4388, 0.1213, 0.7649], ["H", "2i", 0.4425, 0.367, 0.9495], ["O", "2i", 0.1391, 0.8144, 0.9127], ["N", "2i", 0.2135, 0.9967, 0.3926], ["N", "2i", 0.3006, 0.9191, 0.5649]], "relaxed_in": "r²SCAN+rVV10", "starting_structure": "a measured one from the Crystallography Open Database"}, "ground_state": {"method": "r²SCAN+rVV10", "program": "dft", "energy_above_hull_meV_per_atom": 170, "magnetic_order": "none"}, "notes_on_the_results": {"notes": ["Without the coupling, neither edge is a threefold level that lies clear of the other bands, so no split-off energy is given.", "The remaining notes are on the crystal's structure and ground state.", "Its volume ends 8% smaller than in the measured structure from which it began. The calculation leaves out thermal and zero-point expansion."]}, "run_times": {"this_property": ["r²SCAN single point, 2 runs (78 atoms): 16 s (18 k-points) and 28 s (60 k-points) on 16 vCPUs (Intel Xeon).", "r²SCAN single point with band energies, 2 runs (78 atoms, 18 k-points): 31 s (bands at 46 k-points) and 62 s (bands at 95 k-points) on 16 vCPUs (Intel Xeon).", "r²SCAN+SOC single point with band energies (78 atoms, 18 k-points, with a search for the band edges over many further k-points): 53 s on 16 vCPUs (Intel Xeon).", "Together these used 51 vCPU-minutes."]}}